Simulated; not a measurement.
{"formula": "FePt14Ga", "space_group": "Amm2", "property": "magnetic ground state among collinear orders", "method": {"name": "r²SCAN", "program": "dft", "known_error": "On metals of V to Ni other than oxides and halides in our tests, it told rightly whether a magnet has a net moment or is an antiferromagnet in 82 of 96, made strong magnets' net moments 14% too large on average, and gave moments to 13 of 22 that have no magnetic order. Its competing phases and elements may have used any of our builds. Put on one zero, their energies agreed within 0.13 meV per atom in nine of ten, but about one magnetic run in fifty ended in another state."}, "notes": ["The moments are spins alone, and a site's is that within a sphere whose radius is about 0.4 of its atom's shortest bond.", "A label such as Pt1 counts that element's sites, in the structure's order.", "The values with spin–orbit coupling rest on a further run, with no atom moved and the spins started along c. All the others leave it out.", "r²SCAN puts the magnetic metals Cr, Fe and Co too low in energy beside many of their compounds, so one that has been made can seem unstable, most of all where that element is among its competing phases.", "Plain r²SCAN's moments in the antiferromagnetic metals that we tested were about right where the measured ones are large, but 1 to 2 μB too high where those are about 2 μB or less. Plain r²SCAN also gives moments, small or large, to many metals that have no magnetic order."], "caution": "Some of these results are doubtful; see the notes after them.", "structure": {"cell": {"a": 9.307, "b": 5.5, "c": 9.496}, "sites": [["Fe", "2a", 0, 0, 0], ["Pt", "2b", 0.5, 0, 0.0881], ["Pt", "2b", 0.5, 0, 0.5889], ["Pt", "4c", 0.247, 0, 0.8175], ["Pt", "4c", 0.2494, 0, 0.3154], ["Pt", "4d", 0, 0.2479, 0.2643], ["Pt", "4e", 0.5, 0.25, 0.3396], ["Pt", "8f", 0.2325, 0.2503, 0.066], ["Ga", "2a", 0, 0, 0.5069]], "relaxed_in": "r²SCAN", "starting_structure": "a calculated one from the Alexandria database"}, "values": {"magnetic_order": "antiferromagnetic", "kind_of_order_is_decided_in_this_method": true, "net_moment_μB_per_formula_unit": 0.0, "site_moments_μB": {"Fe": [3.51, -3.51], "Pt1": [0.03, -0.03], "Pt3": [0.04, -0.04], "Pt4": [0.03, -0.03], "Pt5": [0.09, -0.09], "Pt7": [0.1, -0.1]}, "with_spin_orbit": {"sizes_of_spin_moments_μB": {"Fe": 3.48}}, "without_it_on_the_same_k_points": {"sizes_of_spin_moments_μB": {"Fe": 3.51}}, "list_of_orders": [{"order": "the ground state's order (spins opposed in 2/3 of the Fe–Fe pairs at 5.50 Å and none at 9.28 Å)", "energy_meV_per_magnetic_atom": -30}, {"order": "spins opposed in 2/3 of the Fe–Fe pairs at 5.50 Å and all at 9.28 Å", "energy_meV_per_magnetic_atom": -28}, {"order": "parallel spins", "energy_meV_per_magnetic_atom": 0}, {"order": "spins opposed in none of the Fe–Fe pairs at 5.50 Å and all at 9.28 Å", "energy_meV_per_magnetic_atom": 4.0}]}, "ground_state": {"method": "r²SCAN", "program": "dft", "energy_above_hull_meV_per_atom": 70}, "notes_on_the_results": {"notes": ["By their coarse meshes of k-points, the list's energies can be several meV off.", "The crystal's relaxation moved far from the starting structure.", "Spins are opposed in 2/3 of the Fe–Fe pairs at 5.49 Å. The spins form alternating (001) layers, 4.7 Å apart.", "This is the lowest state found from seven collinear starts. The list's distances and energies, per Fe, are from rougher runs with fewer k-points, on the structure relaxed from parallel spins. With the two compared states relaxed and with the full k-points, this state lies 46 meV per Fe below parallel spins. The list leaves out further states, from −6.5 up."]}}